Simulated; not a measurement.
{"formula": "RbPo", "space_group": "Pbam", "property": "spin–orbit splittings at the band edges", "method": {"name": "r²SCAN with spin–orbit coupling", "program": "dft", "known_error": "In our tests on 11 semiconductors with no atom heavier than tellurium, r²SCAN's split-off energies were typically 5% under the measured ones (in Carrier and Wei, arXiv:cond-mat/0403409), while its gaps are usually too narrow, and its spin splittings have had only one test against measurement (Sakano et al., arXiv:1205.3005)."}, "notes": ["The bands, and so the gap, were made self-consistent with spin–orbit coupling, with no atom moved.", "The crystal has an inversion, which with time reversal keeps every level twofold, so no band's spins are split.", "Coordinates of k are in the reciprocal axes of the conventional cell.", "The remaining notes are on the crystal's structure and ground state.", "Nearly all the compounds of Po from which the hull is built are copies of like elements' compounds, so a missing competing phase is likelier than usual.", "The ground state's two gaps alone don't show whether spin–orbit coupling has inverted the bands.", "Without spin–orbit coupling, the gap in r²SCAN+rVV10 of a compound of Pb, Bi or Po can be far wider than the real one, as it is in PbTe and Bi₂Te₃.", "With spin–orbit coupling a gap in r²SCAN+rVV10 is usually too narrow, unless the bands are inverted, so it needn't be nearer the real one than the gap without."], "caution": "Some of these results are doubtful; see the notes after them.", "values": {"r²SCAN_gap_without_the_coupling_eV": 0.84, "r²SCAN_gap_with_the_coupling_eV": 0.57, "valence_top_at": "Γ", "conduction_bottom_at": "near k = (0, 0, 0.29)", "valence_spin_splitting_meV": 0, "valence_spin_splitting_coefficient_α_eV_Å": 0, "conduction_spin_splitting_meV": 0, "conduction_spin_splitting_coefficient_α_eV_Å": 0}, "structure": {"cell": {"a": 5.79, "b": 11.145, "c": 5.052}, "sites": [["Rb", "4g", 0.1773, 0.1305, 0], ["Po", "4h", 0.1527, 0.388, 0.5]], "relaxed_in": "r²SCAN+rVV10", "starting_structure": "a guess, made by putting other elements into another crystal's structure, with its cell estimated from like compounds, by learned potentials and a fit to DFT's volumes"}, "ground_state": {"method": "r²SCAN+rVV10", "program": "dft", "energy_above_hull_meV_per_atom": 0, "magnetic_order": "none"}, "notes_on_the_results": {"notes": ["In so narrow a gap the coupling may have inverted the bands, which this calculation doesn't check.", "Without the coupling, neither edge is a threefold level that lies clear of the other bands, so no split-off energy is given."]}, "run_times": {"this_property": ["r²SCAN single point, 2 runs (8 atoms): 11 s (24 k-points) and 28 s (120 k-points) on 4 vCPUs (Intel Xeon).", "r²SCAN single point with band energies (8 atoms, 64 k-points, bands at 103 k-points): 15 s on 16 vCPUs (Intel Xeon).", "r²SCAN single point with band energies, 2 runs (8 atoms, 64 k-points): 22 s (bands at 10 k-points) and 34 s (bands at 38 k-points) on 4 vCPUs (Intel Xeon).", "r²SCAN+SOC single point with band energies (8 atoms, 48 k-points, with a search for the band edges over many further k-points): 7.2 min on 16 vCPUs (Intel Xeon).", "Together these used 2.1 vCPU-hours."]}}